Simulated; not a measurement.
{"formula": "Y5Ir3", "space_group": "P6_3/mcm", "property": "shifts of the vibrations at Γ with pressure", "method": {"name": "harmonic modes at Γ, from force constants by perturbation theory in r²SCAN, in cells with 2% less and more volume, with the shape and atoms relaxed", "program": "The DFT code, with our own scripts for the modes and their slopes", "known_error": "In our only test on a metal, Sb, the slope was nearly twice the measured one, while in 14 insulators without moments, half of 62 measured slopes, all under 10 cm⁻¹ per GPa, were met within 0.4."}, "notes": ["A Grüneisen parameter is −d ln ν/d ln V, and a slope is that times the frequency over the bulk modulus, both at zero pressure and 0 K.", "A line whose frequency is imaginary or zero is given no shift.", "Under 50 cm⁻¹ neither a Grüneisen parameter nor a slope counts as a value, since a small error in the forces can change them much.", "In our tests, two codes' Grüneisen parameters differed by up to 0.15 for lines above 170 cm⁻¹, and mostly by up to 0.4 for those from 90 to 150, and none under 90 was compared. For a line near 90 cm⁻¹ that pressure softens fast, they were −5.9 and −4.4.", "A negative frequency is an imaginary one.", "The k-points can move a metal's low modes far: in our tests a denser mesh raised one by half in one metal, and made a large imaginary one real in another.", "The values leave out spin–orbit coupling.", "The remaining notes are on the crystal's structure and ground state.", "A real form can lie above another if it is made at high pressure or temperature. DFT can also misrank two forms, as r²SCAN puts rutile above anatase, and hcp Co above bcc."], "caution": "Some of these results are doubtful; see the notes after them.", "values": {"highest_mode_slope_cm-1_per_GPa": null, "highest_mode_gruneisen_parameter": null, "least_gruneisen_parameter_of_modes_from_50_cm-1": null, "modes": [{"frequency_cm-1": -20, "symmetry": "E1g", "allowed_in": "Raman", "gruneisen_parameter": null, "slope_cm-1_per_GPa": null, "kinetic_energy_and_motion": "Ir 68%, Y 32%"}, {"frequency_cm-1": 31, "symmetry": "A2u", "allowed_in": "infrared", "gruneisen_parameter": null, "slope_cm-1_per_GPa": null, "kinetic_energy_and_motion": "Y 65%, Ir 35%"}, {"frequency_cm-1": 55, "symmetry": "E2u", "allowed_in": "neither Raman nor infrared", "gruneisen_parameter": null, "slope_cm-1_per_GPa": null, "kinetic_energy_and_motion": "Ir 88%"}, {"frequency_cm-1": 58, "symmetry": "B2g", "allowed_in": "neither Raman nor infrared", "gruneisen_parameter": null, "slope_cm-1_per_GPa": null, "kinetic_energy_and_motion": "Ir 99%"}, {"frequency_cm-1": 63, "symmetry": "E1g", "allowed_in": "Raman", "gruneisen_parameter": null, "slope_cm-1_per_GPa": null, "kinetic_energy_and_motion": "Y 72%, Ir 28%"}, {"frequency_cm-1": 73, "symmetry": "B1u", "allowed_in": "neither Raman nor infrared", "gruneisen_parameter": null, "slope_cm-1_per_GPa": null, "kinetic_energy_and_motion": "Ir 96%"}, {"frequency_cm-1": 76, "symmetry": "E2g", "allowed_in": "Raman", "gruneisen_parameter": null, "slope_cm-1_per_GPa": null, "kinetic_energy_and_motion": "Y 87%"}, {"frequency_cm-1": 77, "symmetry": "A2g", "allowed_in": "neither Raman nor infrared", "gruneisen_parameter": null, "slope_cm-1_per_GPa": null, "kinetic_energy_and_motion": "Ir 91%"}, {"frequency_cm-1": 80, "symmetry": "E2g", "allowed_in": "Raman", "gruneisen_parameter": null, "slope_cm-1_per_GPa": null, "kinetic_energy_and_motion": "Ir 81%, Y 19%"}, {"frequency_cm-1": 80, "symmetry": "A1g", "allowed_in": "Raman", "gruneisen_parameter": null, "slope_cm-1_per_GPa": null, "kinetic_energy_and_motion": "Ir 92%"}, {"frequency_cm-1": 95, "symmetry": "E2u", "allowed_in": "neither Raman nor infrared", "gruneisen_parameter": null, "slope_cm-1_per_GPa": null, "kinetic_energy_and_motion": "Y 89%"}, {"frequency_cm-1": 96, "symmetry": "E1u", "allowed_in": "infrared", "gruneisen_parameter": null, "slope_cm-1_per_GPa": null, "kinetic_energy_and_motion": "Ir 89%"}, {"frequency_cm-1": 97, "symmetry": "B1g", "allowed_in": "neither Raman nor infrared", "gruneisen_parameter": null, "slope_cm-1_per_GPa": null, "kinetic_energy_and_motion": "Y 100%"}, {"frequency_cm-1": 99, "symmetry": "E2g", "allowed_in": "Raman", "gruneisen_parameter": null, "slope_cm-1_per_GPa": null, "kinetic_energy_and_motion": "Ir 94%"}, {"frequency_cm-1": 112, "symmetry": "E1u", "allowed_in": "infrared", "gruneisen_parameter": null, "slope_cm-1_per_GPa": null, "kinetic_energy_and_motion": "Y 53%, Ir 47%"}, {"frequency_cm-1": 116, "symmetry": "B2u", "allowed_in": "neither Raman nor infrared", "gruneisen_parameter": null, "slope_cm-1_per_GPa": null, "kinetic_energy_and_motion": "Ir 98%"}, {"frequency_cm-1": 117, "symmetry": "B2g", "allowed_in": "neither Raman nor infrared", "gruneisen_parameter": null, "slope_cm-1_per_GPa": null, "kinetic_energy_and_motion": "Y 99%"}, {"frequency_cm-1": 124, "symmetry": "A2u", "allowed_in": "infrared", "gruneisen_parameter": null, "slope_cm-1_per_GPa": null, "kinetic_energy_and_motion": "Y 92%"}, {"frequency_cm-1": 125, "symmetry": "E1g", "allowed_in": "Raman", "gruneisen_parameter": null, "slope_cm-1_per_GPa": null, "kinetic_energy_and_motion": "Y 96%"}, {"frequency_cm-1": 135, "symmetry": "A2g", "allowed_in": "neither Raman nor infrared", "gruneisen_parameter": null, "slope_cm-1_per_GPa": null, "kinetic_energy_and_motion": "Y 92%"}, {"frequency_cm-1": 138, "symmetry": "E2u", "allowed_in": "neither Raman nor infrared", "gruneisen_parameter": null, "slope_cm-1_per_GPa": null, "kinetic_energy_and_motion": "Y 99%"}, {"frequency_cm-1": 140, "symmetry": "A1g", "allowed_in": "Raman", "gruneisen_parameter": null, "slope_cm-1_per_GPa": null, "kinetic_energy_and_motion": "Y 92%"}, {"frequency_cm-1": 141, "symmetry": "B1u", "allowed_in": "neither Raman nor infrared", "gruneisen_parameter": null, "slope_cm-1_per_GPa": null, "kinetic_energy_and_motion": "Y 96%"}, {"frequency_cm-1": 141, "symmetry": "E2g", "allowed_in": "Raman", "gruneisen_parameter": null, "slope_cm-1_per_GPa": null, "kinetic_energy_and_motion": "Y 88%"}, {"frequency_cm-1": 153, "symmetry": "B2u", "allowed_in": "neither Raman nor infrared", "gruneisen_parameter": null, "slope_cm-1_per_GPa": null, "kinetic_energy_and_motion": "Y 98%"}, {"frequency_cm-1": 156, "symmetry": "E1u", "allowed_in": "infrared", "gruneisen_parameter": null, "slope_cm-1_per_GPa": null, "kinetic_energy_and_motion": "Y 93%"}, {"frequency_cm-1": 181, "symmetry": "E1u", "allowed_in": "infrared", "gruneisen_parameter": null, "slope_cm-1_per_GPa": null, "kinetic_energy_and_motion": "Y 99%"}, {"frequency_cm-1": 198, "symmetry": "E2g", "allowed_in": "Raman", "gruneisen_parameter": null, "slope_cm-1_per_GPa": null, "kinetic_energy_and_motion": "Y 100%"}, {"frequency_cm-1": 223, "symmetry": "A2g", "allowed_in": "neither Raman nor infrared", "gruneisen_parameter": null, "slope_cm-1_per_GPa": null, "kinetic_energy_and_motion": "Y 100%"}, {"frequency_cm-1": 232, "symmetry": "B1u", "allowed_in": "neither Raman nor infrared", "gruneisen_parameter": null, "slope_cm-1_per_GPa": null, "kinetic_energy_and_motion": "Y 100%"}], "bulk_modulus_GPa": 89, "percent_change_of_axes_for_1_percent_of_volume": {"a": 0.26, "c": 0.48}}, "structure": {"cell": {"a": 8.307, "c": 6.257}, "sites": [["Y", "4d", "1/3", "2/3", 0], ["Y", "6g", 0.2625, 0, 0.25], ["Ir", "6g", 0.6117, 0, 0.25]], "relaxed_in": "r²SCAN", "starting_structure": "a calculated one from the Materials Project"}, "ground_state": {"method": "r²SCAN", "program": "dft", "energy_above_hull_meV_per_atom": 49, "magnetic_order": "none"}, "notes_on_the_results": {"notes": ["If it's really a metal, free electrons largely hide the infrared lines.", "An imaginary frequency means that in r²SCAN the crystal would distort along that vibration. Moving the atoms along the vibration at 20i cm⁻¹ would lower the space group to C2/c or C2/m, or further, depending on how its components are combined.", "No shift counts as a value, since the structure is unstable as calculated.", "Its harmonic spectrum, by frozen waves, has a mode of 21i cm⁻¹ at Γ, so the crystal may distort at 0 K, and all of this is for the undistorted structure.", "The remaining notes are on the crystal's structure and ground state.", "The crystal lies 49 meV per atom above another structure of this formula, one from the Materials Project in space group P4/ncc."]}, "run_times": {"this_property": ["r²SCAN relaxation in a fixed cell, 7 runs (16 atoms, 288 k-points): from 15 s (1 step) to 41 s (3 steps) on 16 vCPUs (Intel Xeon), summing to 3.0 min.", "r²SCAN DFPT Γ-point phonons with their ground state, 3 runs (16 atoms, 288 k-points): 23 to 27 min each on 16 vCPUs (Intel Xeon), summing to 76 min.", "Together these used 21 vCPU-hours."]}}